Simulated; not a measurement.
{"material": "amorphous Al₇₅Zr₂₀Ti₅ oxide", "nominal_atomic_percent": {"Al": 28.57, "O": 61.9, "Ti": 1.9, "Zr": 7.62}, "how_its_cells_were_made": "The learned potential PET-MAD-S 1.6 cooled 6 melts of about 98 atoms (starting temperature 3000 to 3800 K) at 67 to 83 K/ps, with its pressure corrected to DFT's, to 45% of their starting temperature, and then to 300 K in a few ps. VASP, in r²SCAN+rVV10 without spin, then relaxed each glass's atoms and volume at 0 K. Springs kept the hot anions from pairing. So fast a quench leaves more disorder than a real glass has, and the composition may really crystallise or unmix.", "cell": "Number 4 of 6. One cell's values scatter about the glass's.", "atoms_in_the_cell": {"Al": 28, "O": 62, "Ti": 2, "Zr": 8}, "structure": {"method": "A learned potential's quench, last relaxed in r²SCAN+rVV10 by our DFT code.", "cubic_cell_side_angstrom": 10.379, "positions_angstrom": {"Al": [[5.05, 5.43, 0.05], [3.9, 1.48, 8.68], [8.43, 6.33, 0.83], [9.77, 6.76, 8.35], [8.46, 1.9, 9.26], [7.5, 3.52, 4.11], [1.0, 10.09, 3.2], [6.66, 6.36, 5.19], [2.86, 10.08, 0.59], [9.68, 5.78, 5.81], [0.86, 8.19, 0.54], [10.16, 3.44, 8.03], [6.42, 3.26, 8.24], [2.55, 6.85, 9.09], [3.99, 2.46, 1.39], [9.56, 8.96, 6.68], [2.21, 4.77, 6.87], [4.64, 2.6, 5.79], [2.42, 3.93, 9.83], [0.93, 0.42, 8.63], [4.93, 8.74, 9.71], [5.94, 10.28, 1.44], [6.33, 5.9, 2.35], [2.66, 4.42, 4.1], [10.03, 3.57, 0.85], [7.37, 9.44, 8.8], [6.51, 3.17, 1.0], [1.62, 2.5, 2.4]], "O": [[1.41, 3.72, 0.85], [3.32, 5.43, 9.8], [4.76, 6.36, 1.79], [5.51, 1.58, 1.48], [6.56, 5.14, 3.91], [0.34, 2.71, 6.29], [0.8, 7.16, 9.37], [5.01, 2.35, 7.55], [3.26, 3.23, 2.92], [8.6, 9.67, 5.42], [3.22, 8.17, 10.04], [4.14, 0.04, 9.62], [7.85, 0.54, 8.12], [1.3, 9.15, 4.66], [6.82, 2.55, 9.76], [5.54, 7.03, 9.77], [0.46, 10.03, 7.14], [3.66, 1.27, 5.31], [1.62, 3.9, 8.28], [8.5, 1.0, 0.5], [5.42, 6.69, 6.39], [8.38, 6.39, 9.44], [6.3, 2.77, 5.21], [1.17, 5.39, 5.58], [9.87, 5.14, 7.53], [7.95, 6.23, 6.34], [5.91, 8.69, 8.0], [8.65, 8.39, 8.12], [5.99, 0.11, 5.88], [9.7, 10.04, 2.81], [1.84, 9.18, 1.95], [2.61, 1.25, 1.53], [7.47, 7.2, 2.14], [7.22, 10.16, 2.66], [9.49, 5.06, 1.61], [6.96, 5.09, 0.9], [4.92, 3.94, 1.04], [2.49, 6.19, 3.75], [1.22, 1.33, 3.98], [2.4, 1.09, 7.84], [7.96, 2.87, 7.44], [9.27, 3.58, 9.7], [6.53, 9.46, 10.34], [1.2, 9.84, 10.06], [9.76, 7.61, 1.38], [3.51, 2.6, 9.93], [2.68, 6.44, 7.36], [9.04, 4.34, 4.73], [1.01, 3.97, 3.5], [5.85, 4.85, 8.65], [10.18, 1.71, 8.69], [1.77, 6.8, 1.44], [10.18, 2.27, 2.07], [0.04, 7.41, 6.61], [7.57, 2.9, 2.41], [9.72, 6.96, 4.13], [3.42, 4.01, 5.7], [6.65, 7.97, 4.51], [8.64, 1.87, 4.42], [3.85, 8.13, 4.32], [3.14, 9.01, 6.55], [4.43, 9.35, 1.57]], "Ti": [[8.59, 1.15, 2.22], [10.23, 2.84, 4.62]], "Zr": [[2.07, 7.45, 5.56], [5.1, 8.74, 5.87], [6.67, 6.59, 8.12], [0.45, 6.03, 2.72], [7.61, 1.11, 6.11], [3.43, 7.68, 2.38], [8.35, 8.56, 3.42], [2.08, 0.38, 5.91]]}}, "density": {"method": "The volume that VASP's r²SCAN+rVV10 gave after the learned potential's quench.", "known_error": "It was 4% from the measured density (root mean square) in 45 oxide glasses and dense films.", "g_per_cm3": 3.82}, "thermal_conductivity": {"method": "Calculated by the harmonic theory of Allen and Feldman, in r²SCAN+rVV10 without spin, by our plane-wave PAW DFT code. That relaxed the cell's atoms again at its volume, to 0.003 eV/Å, and found its force constants by perturbation theory, at 500 eV and Γ. They were interpolated to 4×4×4 wavevectors, with the long-ranged forces of the Born charges. A mode's diffusivity sums its couplings to the others by the heat flux, and we gave that sum's delta function a Gaussian's standard deviation of 1.4 meV, which is four spacings of the lower half of the modes. The modes have Bose–Einstein statistics, and the structure is frozen at every temperature. Anharmonicity, the long free paths of sound waves, any electrons' heat and a film's interfaces are left out.", "known_error": "It usually reads low, and it failed its check on films. For about 55 bulk oxide glasses at room temperature, it gave a median 0.8 of the measured value, and 0.65 to 1.1 for eight in ten. About a quarter of those were measured as diffusivities, which we multiplied by our own heat capacities. For 19 oxide and nitride films the median was 0.8 too, but that range was 0.5 to 1.6, and it predicted the changes between one laboratory's films no better than assuming none. In–Zn and In–Ga–Zn oxides read 0.45 to 0.75, and no oxide of Hf or Zr could be checked. Other temperatures are nearly unchecked, and the cold values can be much lower still, as Si₃N₄'s was at 100 K.", "at_300_k_w_per_m_k": 1.27, "along_x_y_and_z_at_300_k_w_per_m_k": [1.27, 1.28, 1.27], "by_temperature_w_per_m_k": {"100 K": 0.5, "150 K": 0.781, "200 K": 0.997, "250 K": 1.16, "300 K": 1.27, "400 K": 1.42, "500 K": 1.51, "600 K": 1.56}}, "dielectric_response": {"method": "Perturbation theory in r²SCAN+rVV10 by our DFT code, on a shifted 2×2×2 mesh, with the ions' part from the harmonic modes at Γ. One soft mode can dominate that part in a cell.", "known_error": "These weren't themselves checked against measurements. In 356 oxide cells both constants were a median 2% above those of a method in VASP, whose static constant erred by about 25% against measured oxides. That one was 1.6 to 1.8 times too high for five of nine films with much La or Zr, and only 0.4 to 0.6 of the four highest measured constants, those of Nb₂O₅, SrTa₂O₆, LaLuO₃ and a bismuth borate.", "electronic_dielectric_constant": 3.38, "static_dielectric_constant": 12.6, "mean_born_charges_e": {"Al": 2.89, "O": -2.05, "Ti": 4.17, "Zr": 4.72}}, "run_times": ["r²SCAN+rVV10 relaxation, perturbation theory with a field and Allen–Feldman sums in our DFT code (100 atoms): 404 s on 16 vCPUs (AMD EPYC)."]}